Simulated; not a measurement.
{"formula": "ZnV3O(PO4)3", "space_group": "P2_1/m", "property": "band gap", "method": {"name": "HSE06, without phonons or spin–orbit coupling", "program": "dft", "known_error": "In our tests on seven magnetic oxides of Ti or V, HSE06's gap was 0.9 to 2.2 eV wider than the measured one."}, "notes": ["The least direct gap is taken within one spin.", "Excitations within a partly filled d shell can absorb light far below this gap.", "Coordinates of k are in the reciprocal axes of the conventional cell.", "The remaining notes are on the crystal's structure and ground state.", "r²SCAN+U can choose the wrong magnetic order, or give one to a crystal that really has none."], "caution": "The crystal's structure or ground state is in some doubt; see the notes after the results.", "structure": {"cell": {"a": 7.55, "b": 6.409, "c": 9.812, "beta": 101.03}, "sites": [["Zn", "2e", 0.3768, 0.25, 0.8006], ["V", "2a", 0, 0, 0], ["V", "2e", 0.3501, 0.25, 0.2061], ["V", "2e", 0.7825, 0.25, 0.4227], ["P", "2e", 0.2188, 0.25, 0.5054], ["P", "2e", 0.6735, 0.25, 0.096], ["P", "2e", 0.7333, 0.25, 0.7571], ["O", "2e", 0.0277, 0.25, 0.4168], ["O", "2e", 0.1201, 0.25, 0.0985], ["O", "2e", 0.3493, 0.25, 0.4043], ["O", "2e", 0.4798, 0.25, 0.0104], ["O", "2e", 0.6257, 0.25, 0.2433], ["O", "2e", 0.7737, 0.25, 0.6117], ["O", "2e", 0.9147, 0.25, 0.8618], ["O", "4f", 0.2171, 0.5512, 0.9144], ["O", "4f", 0.2506, 0.0654, 0.6082], ["O", "4f", 0.3838, 0.5645, 0.2166]], "relaxed_in": "r²SCAN+U (U = 1 eV on V)", "starting_structure": "a calculated one from the Alexandria database"}, "values": {"band_gap_eV": 2.56, "gap_type": "indirect, but nearly direct", "valence_top_at": "zone-boundary point k = (0.5, 0, −0.5)", "conduction_bottom_at": "zone-boundary point k = (0, 0, 0.5)", "least_direct_gap_eV": 2.57, "least_direct_gap_at": "Γ", "sizes_of_the_largest_moments_within_atomic_spheres_μB": {"V": 1.59}}, "ground_state": {"method": "r²SCAN+U", "program": "dft", "energy_above_hull_meV_per_atom": 70, "band_gap_eV": 1.01, "magnetic_order": "ferrimagnetic", "kind_of_order_is_decided_in_this_method": false}, "notes_on_the_results": {"notes": ["Both edges belong to the majority spin.", "The remaining notes are on the crystal's structure and ground state.", "The magnetic order is undecided, since the lowest states are too close to rank with confidence."]}, "run_times": {"this_property": ["HSE06 single point with band energies (40 atoms, 18 k-points, bands at 6 k-points, spin-polarised): 4.5 min on 16 vCPUs (Intel Xeon)."]}}